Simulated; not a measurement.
{"formula": "YSc2MgRh4", "space_group": "R-3m", "property": "plasma frequency and Fermi velocity", "method": {"name": "r²SCAN", "program": "The DFT code and BoltzTraP2 26.3.1", "known_error": "In our tests on 28 metals, its plasma frequencies missed the measured ones by 13% in the median and were mostly too high, most of all in the magnets Fe and FeSn, at 1.7 and 2.6 times the measured."}, "notes": ["BoltzTraP2 interpolated the bands from 396 irreducible k-points. The sums over the Fermi surface are at 300 K, without spin–orbit coupling. The plasma frequency is Drude's, unscreened. All electrons are taken to have one mean free path λ, which isn't calculated. Correlations that make electrons heavier are left out."], "structure": {"cell": {"a": 4.569, "c": 22.461}, "sites": [["Y", "3a", 0, 0, 0], ["Sc", "6c", 0, 0, 0.2434], ["Mg", "3b", 0, 0, 0.5], ["Rh", "6c", 0, 0, 0.126], ["Rh", "6c", 0, 0, 0.3779]], "relaxed_in": "r²SCAN", "starting_structure": "a calculated one from the Alexandria database"}, "values": {"plasma_frequency_eV": 4.89, "rms_fermi_velocity_1e5_m_per_s": 7.32, "resistivity_times_mean_free_path_1e-16_ohm_m2": 15.9, "lowest_plasma_frequency_eV": 4.81, "highest_plasma_frequency_eV": 5.03, "resistivity_times_mean_free_path_along_best_axis_1e-16_ohm_m2": 15.0, "resistivity_times_mean_free_path_along_worst_axis_1e-16_ohm_m2": 16.4}, "ground_state": {"method": "r²SCAN", "program": "dft", "energy_above_hull_meV_per_atom": 27, "magnetic_order": "none"}, "notes_on_the_results": {"notes": ["The plasma frequency is 4.81 eV in the ab plane and 5.03 along c, with a root mean square of 4.89. On their own k-mesh, these sums have 0.29 states per eV and atom at the Fermi level.", "The resistivity times λ is 16.4 × 10⁻¹⁶ Ω m² in the ab plane and 15.0 along c, with a harmonic mean of 15.9."]}, "run_times": {"this_property": ["r²SCAN single point with band energies (8 atoms, 392 k-points, bands at 58 k-points): 11 s on 4 vCPUs (AMD EPYC).", "r²SCAN single point with band energies, 4 runs (8 atoms, 392 k-points): from 8 s (bands at 169 k-points) to 13 s (bands at 320 k-points) on 16 vCPUs (AMD EPYC), summing to 42 s.", "BoltzTraP2, band interpolation and Boltzmann transport, 3 runs (8 atoms, 5 bands): from 7 s (58 irreducible k-points) to 8 s (396 irreducible k-points) on 4 vCPUs (AMD EPYC), summing to 23 s.", "Together these used 13 vCPU-minutes."]}}